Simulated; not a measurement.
{"material": "amorphous Ti₅₃Ta₂₇La₂₀ oxide", "family": "optical oxide films and glasses", "design": {"base": "Ti", "second": "La", "second_percent": 20, "third": "Ta", "third_percent": 27, "fourth": null, "fourth_percent": 0}, "nominal_atomic_percent": {"La": 6.59, "O": 67.05, "Ta": 8.9, "Ti": 17.46}, "method": "One cell of this glass, which learned potentials quenched from the melt and DFT then relaxed. One cell's values scatter about the glass's. Springs kept the hot anions from pairing. So fast a quench leaves more disorder than a real glass has, and the composition may really crystallise or unmix. VASP then calculated the cells in r²SCAN+rVV10 at one k-point, without spin. A cell counts as relaxed if no force is over 0.15 eV/Å. A learned potential proposes how the ions follow a strain or a field, and directions in which it slides are pinned. That can leave one cell's modulus a fifth too high. The moduli are Voigt's averages, an upper bound. Neighbours are counted within 1.32 times the cation's usual distance to its three nearest anions, and their means are over the cations. The mean bond length averages each kind of bond's median. The formation energy is from the elements' crystals and molecules, whose runs had their own cutoff and k-meshes, with no correction. The electrons' responses are plain r²SCAN's. The spectrum is of independent electrons on a finer mesh, with the empty bands raised by HSE06's shift. Tauc's line is fitted where α is 30,000 to 200,000 per cm, and no gap is given where it ends well below the cells' lowest transitions. The index is at 633 nm, from ε∞ in a finite field, with that spectrum's dispersion.", "check_against_measurements": {"summary": "Against measurements on dense films and bulk glasses of oxides and oxynitrides, this method's mean error, and its root-mean-square error in a change, were: density 1% low and 5% (45 cases); Young's modulus 18% low and 21% (29 cases); index 1% high and 3% (34 cases); dielectric constant κ 3% low and 37% (76 cases); Tauc gap 13% low and 23% (31 cases, and 1 with no value). Over amorphous materials of all sorts, they were 1% high and 2% for 50 bond lengths, and 1% high and 13% for 53 coordination numbers. No formation energy or thermal conductivity was compared.", "properties": {"density": {"bar": "met", "least_change_taken_as_resolved": "12%"}, "Young's modulus": {"bar": "missed, with an error in a change of 21% (23% among films), against a bar of 11% and 64% for predicting no change", "least_change_taken_as_resolved": "26%"}, "refractive index": {"bar": "missed, with an error in a change of 4.1% among films, against a bar of 3.5% and 19% for predicting no change", "least_change_taken_as_resolved": "7%"}, "dielectric constant κ": {"bar": "missed, with an error in a change of 37% (45% among films), against a bar of 15% and 90% for predicting no change", "least_change_taken_as_resolved": "57%"}, "Tauc gap": {"bar": "missed, with an error in a change of 23%, against a bar of 9% and 39% for predicting no change", "least_change_taken_as_resolved": "26%"}, "mean bond length": {"bar": "missed, with an error in a change of 2.7% among films, against a bar of 2% and 22% for predicting no change", "least_change_taken_as_resolved": "4%"}, "mean coordination number": {"bar": "missed, with an error in a change of 13% (15% among films), against a bar of 10% and 69% for predicting no change", "least_change_taken_as_resolved": "17%"}}}, "atoms_in_the_cell": {"La": 7, "O": 69, "Ta": 9, "Ti": 18}, "density_g_per_cm3": 5.894, "youngs_modulus_gpa": 115.765, "mean_coordination": 6.265, "mean_bond_length_angstrom": 2.116, "formation_energy_ev_per_atom": -3.365, "bulk_modulus_gpa": 107.04, "shear_modulus_gpa": 43.859, "failures": [], "structure_from_the_learned_potential": {"cubic_cell_side_angstrom": 10.956, "positions_angstrom": {"La": [[9.79, 10.66, 1.956], [5.347, 0.634, 1.599], [7.212, 4.444, 0.43], [8.401, 2.428, 7.22], [6.306, 4.822, 4.728], [10.862, 6.961, 6.617], [1.949, 10.512, 7.224]], "O": [[3.94, 4.74, 3.943], [7.266, 2.607, 4.807], [0.404, 4.207, 2.225], [6.658, 0.428, 10.755], [4.206, 0.102, 6.366], [1.941, 0.706, 5.1], [9.53, 0.378, 4.394], [5.706, 0.242, 4.155], [1.287, 1.875, 0.517], [8.123, 5.091, 3.227], [9.126, 8.702, 5.73], [4.35, 4.699, 6.707], [4.094, 6.432, 8.592], [2.671, 8.096, 10.007], [5.402, 3.873, 9.62], [2.213, 1.814, 8.659], [9.711, 0.729, 10.724], [10.925, 9.069, 0.055], [2.167, 6.462, 3.309], [9.862, 6.26, 2.064], [10.775, 5.834, 4.612], [1.614, 3.151, 4.208], [8.487, 7.501, 7.971], [0.306, 4.076, 10.291], [8.437, 6.005, 5.863], [3.473, 8.499, 7.34], [9.473, 6.229, 10.378], [3.986, 2.529, 5.37], [3.875, 1.752, 10.887], [0.893, 10.874, 9.392], [2.418, 6.044, 5.966], [8.403, 9.232, 10.1], [3.282, 1.491, 2.824], [2.484, 10.29, 0.615], [6.521, 1.038, 8.038], [0.394, 1.307, 2.869], [10.689, 9.297, 7.754], [1.112, 8.931, 2.562], [5.331, 8.392, 10.533], [5.366, 6.121, 2.363], [10.524, 2.597, 8.5], [6.031, 9.56, 8.322], [1.352, 8.586, 5.402], [2.915, 3.939, 1.615], [9.995, 3.161, 4.788], [6.762, 6.063, 9.453], [1.323, 6.454, 0.429], [2.778, 4.157, 9.628], [5.845, 9.033, 2.326], [1.51, 3.673, 6.795], [6.911, 4.155, 7.163], [7.33, 7.055, 0.907], [4.205, 7.609, 4.763], [6.26, 9.138, 5.761], [8.939, 8.719, 2.743], [5.535, 3.19, 1.276], [3.559, 10.47, 9.193], [7.729, 0.208, 6.044], [1.18, 6.019, 8.513], [5.918, 6.644, 6.734], [8.213, 2.998, 9.616], [3.625, 9.79, 3.852], [7.704, 0.856, 2.417], [10.771, 0.766, 6.456], [9.324, 3.659, 0.9], [8.917, 0.043, 8.277], [4.023, 5.692, 0.302], [3.429, 7.842, 1.733], [6.971, 7.364, 4.167]], "Ta": [[2.839, 4.095, 5.419], [0.179, 1.643, 4.73], [9.864, 2.594, 10.346], [5.642, 5.042, 8.167], [1.682, 8.621, 0.718], [8.156, 7.095, 2.627], [2.346, 8.256, 3.892], [2.526, 6.073, 9.774], [8.163, 7.338, 9.784]], "Ti": [[9.428, 10.342, 6.415], [4.152, 3.571, 0.125], [10.051, 4.717, 3.566], [7.542, 0.976, 4.213], [7.619, 7.491, 6.139], [10.265, 10.098, 9.421], [5.91, 10.729, 6.806], [3.915, 6.891, 6.558], [2.36, 0.831, 10.338], [5.232, 7.669, 1.228], [1.331, 3.363, 8.564], [10.802, 5.235, 0.758], [7.224, 10.713, 9.3], [1.821, 2.525, 2.227], [5.39, 9.0, 4.171], [3.52, 5.665, 2.305], [4.254, 8.876, 9.069], [3.722, 0.896, 4.613]]}}, "structure_relaxed_by_dft": {"cubic_cell_side_angstrom": 10.876, "positions_angstrom": {"La": [[9.762, 10.49, 1.947], [5.271, 0.532, 1.591], [7.187, 4.353, 0.394], [8.412, 2.427, 7.153], [6.224, 4.727, 4.696], [10.746, 6.917, 6.589], [1.933, 10.437, 7.168]], "O": [[3.911, 4.732, 3.915], [7.243, 2.573, 4.702], [0.401, 4.214, 2.211], [6.569, 0.522, 10.665], [4.161, 0.124, 6.316], [1.923, 0.699, 5.051], [9.487, 0.346, 4.367], [5.651, 0.235, 4.112], [1.195, 1.893, 0.432], [8.044, 5.048, 3.224], [9.03, 8.626, 5.668], [4.23, 4.651, 6.695], [4.084, 6.396, 8.545], [2.688, 8.06, 9.931], [5.395, 3.765, 9.591], [2.26, 1.825, 8.569], [9.633, 0.683, 10.65], [10.862, 8.999, 0.051], [2.107, 6.411, 3.25], [9.73, 6.224, 2.046], [10.707, 5.835, 4.568], [1.6, 3.135, 4.139], [8.328, 7.542, 7.93], [0.323, 4.111, 10.219], [8.404, 5.941, 5.881], [3.47, 8.449, 7.278], [9.408, 6.253, 10.284], [3.993, 2.538, 5.278], [3.84, 1.729, 10.86], [0.895, 10.802, 9.317], [2.356, 6.019, 5.889], [8.327, 9.222, 10.07], [3.233, 1.487, 2.771], [2.509, 10.256, 0.631], [6.461, 1.1, 7.967], [0.373, 1.317, 2.819], [10.6, 9.218, 7.698], [1.081, 8.906, 2.554], [5.424, 8.278, 10.382], [5.398, 6.068, 2.37], [10.518, 2.575, 8.457], [6.017, 9.532, 8.246], [1.309, 8.566, 5.387], [2.872, 3.95, 1.578], [9.921, 3.159, 4.802], [6.737, 5.943, 9.344], [1.332, 6.451, 0.44], [2.806, 4.136, 9.598], [5.837, 8.872, 2.297], [1.45, 3.614, 6.705], [6.802, 4.057, 7.078], [7.253, 6.958, 0.853], [4.141, 7.526, 4.711], [6.187, 9.074, 5.738], [8.821, 8.607, 2.77], [5.498, 3.163, 1.35], [3.569, 10.407, 9.138], [7.675, 0.215, 5.991], [1.203, 5.936, 8.427], [5.842, 6.541, 6.676], [8.221, 2.946, 9.54], [3.593, 9.716, 3.804], [7.657, 0.757, 2.369], [10.679, 0.795, 6.429], [9.287, 3.622, 0.917], [8.856, 0.055, 8.198], [4.065, 5.741, 0.325], [3.41, 7.811, 1.743], [6.863, 7.282, 4.213]], "Ta": [[2.791, 4.086, 5.383], [0.192, 1.646, 4.7], [9.883, 2.552, 10.313], [5.581, 4.952, 8.133], [1.709, 8.576, 0.725], [7.982, 7.014, 2.63], [2.307, 8.202, 3.882], [2.517, 6.041, 9.723], [8.032, 7.332, 9.761]], "Ti": [[9.359, 10.26, 6.344], [4.158, 3.505, 0.164], [9.971, 4.695, 3.555], [7.506, 0.935, 4.148], [7.538, 7.419, 6.135], [10.174, 10.021, 9.363], [5.874, 10.699, 6.745], [3.879, 6.823, 6.516], [2.337, 0.827, 10.226], [5.178, 7.512, 1.15], [1.36, 3.377, 8.505], [10.705, 5.254, 0.765], [7.169, 10.716, 9.229], [1.785, 2.509, 2.182], [5.352, 8.892, 4.138], [3.486, 5.627, 2.306], [4.271, 8.812, 8.98], [3.712, 0.899, 4.57]]}}, "run_times": ["melt and quench on the learned potential PET-MAD-S 1.6 (with VASP's single points, to correct its pressure), 6 runs (103 to 104 atoms): 8,333 to 12,894 s each on 4 vCPUs (AMD EPYC).", "r²SCAN+rVV10 relaxation in VASP, 6 runs (103 to 104 atoms): 512 to 4,664 s each on 16 vCPUs (AMD EPYC, Intel Xeon).", "r²SCAN response to a field in VASP, 4 runs (103 to 104 atoms): 2,698 to 6,943 s each on 16 vCPUs (AMD EPYC, Intel Xeon).", "r²SCAN+rVV10 force constants in VASP, 4 runs (103 to 104 atoms): 977 to 2,395 s each on 16 vCPUs (AMD EPYC, Intel Xeon).", "r²SCAN+rVV10 elastic constants in VASP, 6 runs (103 to 104 atoms): 1,675 to 3,635 s each on 16 vCPUs (AMD EPYC, Intel Xeon).", "HSE06 levels in VASP, 4 runs (103 to 104 atoms): 422 to 857 s each on 16 vCPUs (AMD EPYC, Intel Xeon).", "r²SCAN optical spectrum in VASP, 4 runs (103 to 104 atoms): 841 to 1,254 s each on 16 vCPUs (AMD EPYC, Intel Xeon)."]}